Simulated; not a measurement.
{"formula": "MnPd3O8", "space_group": "R-3m", "property": "infrared spectrum", "method": {"name": "r²SCAN, from the harmonic vibrations at Γ and the Born charges, with those charges from Berry phases, and with the electronic permittivity in HSE06", "program": "dft", "known_error": "In our tests of r²SCAN on 200 measured infrared and Raman lines of 41 crystals, half of the frequencies were within 1.6% and nine in ten within 7%, soft ones worst, but no intensity was compared with a measurement; none of those tests was on a magnet."}, "notes": ["In our tests HSE06's electronic permittivity was 5% below the measured one in MnO, and 7 to 25% below PBEsol+U's in four oxides.", "By symmetry, the optical modes are 3A1g + 4Eg, seen in Raman spectra alone; 5A2u + 7Eu, seen in infrared spectra alone; and 2A1u + A2g, seen in neither.", "Only a few kinds of bond are examined in naming a mode's motion, so it may also stretch others.", "The lines are at their harmonic, transverse frequencies. Stability away from Γ wasn't calculated. Intensities are areas, averaged over directions and for a mole of the formula as it's written. A relative one has the largest as 100, and is null where symmetry forbids the line. Brackets give the direction of the field that is absorbed. Only the main shares of the kinetic energy are given.", "The remaining notes are on the crystal's structure and ground state.", "r²SCAN can choose the wrong magnetic order, or give one to a crystal that really has none."], "caution": "Some of these results are doubtful; see the notes after them.", "structure": {"cell": {"a": 6.061, "c": 14.107}, "sites": [["Mn", "3a", 0, 0, 0], ["Pd", "9d", 0.5, 0, 0.5], ["O", "6c", 0, 0, 0.2365], ["O", "18h", 0.1422, 0.8578, 0.0836]], "relaxed_in": "r²SCAN", "starting_structure": "a calculated one, made by putting other elements into a structure from the Materials Project or the Crystallography Open Database and relaxing it with the learned potential PET-OMat"}, "values": {"infrared_active_lines": 12, "strongest_line_cm-1": 524, "its_intensity_km_per_mol": 3438, "total_intensity_km_per_mol": 9844, "highest_polar_longitudinal_frequency_cm-1": 662, "lines": [{"frequency_cm-1": 161, "symmetry": "A1u", "relative_intensity": null, "raman_active": false, "kinetic_energy": "Pd 82%, O 18%"}, {"frequency_cm-1": 171, "symmetry": "Eu (⊥ c)", "relative_intensity": 0, "raman_active": false, "kinetic_energy": "Pd 60%, Mn 21%, O 19%"}, {"frequency_cm-1": 282, "symmetry": "Eu (⊥ c)", "relative_intensity": 6, "raman_active": false, "kinetic_energy": "Pd 90%"}, {"frequency_cm-1": 293, "symmetry": "Eu (⊥ c)", "relative_intensity": 0, "raman_active": false, "kinetic_energy": "Mn 47%, Pd 40%"}, {"frequency_cm-1": 298, "symmetry": "A2u (∥ c)", "relative_intensity": 10, "raman_active": false, "kinetic_energy": "Pd 49%, Mn 40%"}, {"frequency_cm-1": 420, "symmetry": "A2u (∥ c)", "relative_intensity": 4, "raman_active": false, "kinetic_energy": "Pd 55%, Mn 34%"}, {"frequency_cm-1": 446, "symmetry": "Eg", "relative_intensity": null, "raman_active": true, "kinetic_energy": "O 100%"}, {"frequency_cm-1": 451, "symmetry": "A1g", "relative_intensity": null, "raman_active": true, "kinetic_energy": "O 100%"}, {"frequency_cm-1": 484, "symmetry": "Eu (⊥ c)", "relative_intensity": 57, "raman_active": false, "kinetic_energy": "O 79%"}, {"frequency_cm-1": 486, "symmetry": "Eg", "relative_intensity": null, "raman_active": true, "kinetic_energy": "O 100%"}, {"frequency_cm-1": 488, "symmetry": "A2u (∥ c)", "relative_intensity": 95, "raman_active": false, "kinetic_energy": "O 82%", "motion": "stretches Mn–O"}, {"frequency_cm-1": 497, "symmetry": "A2g", "relative_intensity": null, "raman_active": false, "kinetic_energy": "O 100%", "motion": "stretches Pd–O"}, {"frequency_cm-1": 499, "symmetry": "Eu (⊥ c)", "relative_intensity": 7, "raman_active": false, "kinetic_energy": "O 93%", "motion": "stretches Pd–O"}, {"frequency_cm-1": 503, "symmetry": "Eg", "relative_intensity": null, "raman_active": true, "kinetic_energy": "O 100%", "motion": "stretches Pd–O"}, {"frequency_cm-1": 519, "symmetry": "A1u", "relative_intensity": null, "raman_active": false, "kinetic_energy": "O 82%, Pd 18%", "motion": "stretches Pd–O"}, {"frequency_cm-1": 524, "symmetry": "Eu (⊥ c)", "relative_intensity": 100, "raman_active": false, "kinetic_energy": "O 84%, Pd 16%", "motion": "stretches Pd–O"}, {"frequency_cm-1": 556, "symmetry": "Eg", "relative_intensity": null, "raman_active": true, "kinetic_energy": "O 100%", "motion": "stretches Pd–O"}, {"frequency_cm-1": 556, "symmetry": "A1g", "relative_intensity": null, "raman_active": true, "kinetic_energy": "O 100%", "motion": "stretches Pd–O"}, {"frequency_cm-1": 578, "symmetry": "A1g", "relative_intensity": null, "raman_active": true, "kinetic_energy": "O 100%", "motion": "stretches Mn–O"}, {"frequency_cm-1": 588, "symmetry": "A2u (∥ c)", "relative_intensity": 1, "raman_active": false, "kinetic_energy": "O 88%"}, {"frequency_cm-1": 600, "symmetry": "Eu (⊥ c)", "relative_intensity": 6, "raman_active": false, "kinetic_energy": "O 77%, Pd 15%", "motion": "stretches Pd–O"}, {"frequency_cm-1": 609, "symmetry": "A2u (∥ c)", "relative_intensity": 0, "raman_active": false, "kinetic_energy": "O 83%, Pd 16%", "motion": "stretches Pd–O"}]}, "ground_state": {"method": "r²SCAN", "program": "dft", "energy_above_hull_meV_per_atom": 45, "magnetic_order": "antiferromagnetic"}, "notes_on_the_results": {"notes": ["The second strongest line, at 488 cm⁻¹, is 95% as strong as the strongest, so a small error could make them change places.", "The Born charges, as means over directions and each element's atoms, are 4.54 for Mn, 3.43 for Pd and −1.85 for O. A line's dipole needn't follow from the mean Born charges, since their principal values run from 2.57 to 8.49 for Mn, from 1.56 to 7.17 for Pd and from −2.68 to −0.24 for O.", "The remaining notes are on the crystal's structure and ground state.", "Without a U, the gap in r²SCAN of a compound with moments on an open d shell can be several times too narrow."]}, "run_times": {"this_property": ["r²SCAN finite-difference Γ-point phonons with their ground state (24 atoms, 49 k-points, spin-polarised): 8.1 min on 16 vCPUs (Intel Xeon).", "r²SCAN single point with Berry-phase polarisation, 10 runs (24 atoms, 5×5×5 k-mesh, spin-polarised): 20 s to 1.7 min each on 16 vCPUs (Intel Xeon), summing to 8.8 min.", "HSE06 single point (24 atoms, 25 k-points, spin-polarised): 65 s on 16 vCPUs (Intel Xeon).", "HSE06 DFPT permittivity and Born charges with their ground state (24 atoms, 25 k-points, further k-points of its own for the field's response, spin-polarised): 11 min on 32 vCPUs (Intel Xeon).", "Together these used 11 vCPU-hours."]}}